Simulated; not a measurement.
{"formula": "K2AgAs", "space_group": "Cmcm", "property": "second-order optical susceptibility", "method": {"name": "the symmetry of the structure as r²SCAN+rVV10 relaxed it, within 0.03 Å", "program": "dft", "known_error": "It is exact for that structure, but the relaxation can lose a weak distortion, and can't find one that the starting structure's symmetry forbids."}, "notes": ["The remaining notes are on the crystal's structure and ground state.", "The gap in r²SCAN+rVV10 is typically 20 to 30% too narrow, by our tests."], "structure": {"cell": {"a": 9.894, "b": 7.873, "c": 5.949}, "sites": [["K", "8g", 0.1713, 0.3577, 0.25], ["Ag", "4a", 0, 0, 0], ["As", "4c", 0, 0.7391, 0.25]], "relaxed_in": "r²SCAN+rVV10", "starting_structure": "a measured one from the Crystallography Open Database"}, "values": {"powder_d_pm_per_V": 0.0, "largest_d_with_pump_and_harmonic_polarised_alike_pm_per_V": 0.0}, "ground_state": {"method": "r²SCAN+rVV10", "program": "dft", "energy_above_hull_meV_per_atom": 0, "magnetic_order": "none"}, "notes_on_the_results": {"notes": ["It is zero, since the crystal has an inversion centre.", "The remaining notes are on the crystal's structure and ground state.", "The crystal's relaxation began in space group C222_1 with 8 atoms in the primitive cell, and ended within 0.03 Å of the higher symmetry of space group Cmcm."]}}